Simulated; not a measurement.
{"formula": "Ag2CdSiTe2Se2", "space_group": "Fmm2", "property": "surface energy and band edges", "of": {"face": "(1 1 1)", "terminations": ["half a plane of Cd, with Se at 0.90 Å beneath it as cut", "half a plane of Cd, with Te at 0.80 Å beneath it as cut"]}, "method": {"name": "r²SCAN+rVV10 on a slab", "program": "dft"}, "notes": ["The cut leaves half of one plane on each side, and a face that ends in a whole plane can have very different values.", "The cut breaks 2.4 Ag–Se (2.62 Å), 2.4 Ag–Te (2.76 Å), 2.4 Cd–Se (2.74 Å) and 2.4 Cd–Te (2.82 Å) bonds per nm², for the two new faces together.", "The slab's two sides differ, so its energy and stress are their means, and any pair of numbers is in the order of the terminations.", "The slab is bare and stoichiometric. A learned potential (PET-OMat) chose its cut and starting positions, from which r²SCAN+rVV10 relaxed it, with its middle held.", "The values leave out spin–orbit coupling.", "The remaining notes are on the crystal's structure and ground state.", "r²SCAN+rVV10 puts Cu's and Ag's filled d levels too high, so such a compound's gap is typically 0.6 to 1.1 eV too narrow, and can close."], "caution": "Some of these results are doubtful; see the notes after them.", "structure": {"cell": {"a": 8.439, "b": 8.712, "c": 12.215}, "sites": [["Ag", "8b", 0.25, 0.25, 0], ["Cd", "4a", 0, 0, 0.2311], ["Si", "4a", 0, 0, 0.7289], ["Te", "8c", 0, 0.2275, 0.8553], ["Se", "8d", 0.2205, 0, 0.6175]], "relaxed_in": "r²SCAN+rVV10", "starting_structure": "a calculated one from the Open Quantum Materials Database", "slab": {"atoms": 48, "thickness_A": 16.3, "surface_cell": {"a": 7.42, "b": 11.45, "gamma": 103.3}}}, "values": {"mean_surface_energy_J_per_m2": null, "ionisation_energy_eV": null, "electron_affinity_eV": null}, "ground_state": {"method": "r²SCAN+rVV10", "program": "dft", "energy_above_hull_meV_per_atom": 70, "magnetic_order": "none"}, "notes_on_the_results": {"notes": ["More than 3.5 Å below the face, neighbouring atoms move 0.7 Å against each other as the slab relaxes, so it may no longer be a piece of this crystal. So its figures are unreliable, and none is given as a value."], "on_the_method": {"known_error": "None applies, since it gives no value."}}, "run_times": {"this_property": ["The learned potential PET-OMat, first guess at the structure, which DFT may not use (8 atoms): 13 s on 4 vCPUs (AMD EPYC).", "The learned potential PET-OMat, screening and relaxations of candidate slabs, 4 runs (at most 128 atoms): from 61 s (1 face) to 4.8 min (13 faces) on 16 vCPUs (AMD EPYC), summing to 8.7 min.", "r²SCAN+rVV10 single point, 26 runs: from 15 s (32 atoms, 6 k-points, cell with vacuum) to 7.2 min (96 atoms, 25 k-points, cell with vacuum) on 16 vCPUs (AMD EPYC), summing to 44 min.", "r²SCAN+rVV10 single point, 5 runs: from 20 s (8 atoms, 150 k-points) to 58 s (16 atoms, 80 k-points) on 4 vCPUs (AMD EPYC), summing to 3.0 min.", "r²SCAN+rVV10 relaxation in a fixed cell, 5 runs (cell with vacuum): from 36 s (24 atoms, 9 k-points, 6 steps) to 2.6 min (48 atoms, 8 k-points, 12 steps) on 16 vCPUs (AMD EPYC), summing to 6.7 min.", "r²SCAN+rVV10 single point with band energies, 2 runs (cell with vacuum): 74 s (40 atoms, 16 k-points, bands at 16 k-points) and 2.0 min (48 atoms, 15 k-points, bands at 17 k-points) on 16 vCPUs (AMD EPYC).", "r²SCAN+rVV10 single point with band energies, 2 runs (8 atoms, bands at 1 k-point): 12 s (75 k-points) and 14 s (5×5×5 k-mesh) on 4 vCPUs (AMD EPYC).", "HSE06 single point with band energies (8 atoms, 75 k-points, bands at 2 k-points): 30 s on 16 vCPUs (AMD EPYC).", "HSE06 single point (8 atoms, 75 k-points): 1.7 min on 16 vCPUs (AMD EPYC).", "HSE06 single point, 2 runs (6 k-points, cell with vacuum): 75 s (24 atoms) and 6.0 min (32 atoms) on 16 vCPUs.", "Together these used 19 vCPU-hours.", "These runs were for 6 cuts of its faces together."]}}